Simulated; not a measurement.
{"material": "amorphous Ge₃₂Sn₁₁Se₂₉Te₂₈", "nominal_atomic_percent": {"Ge": 32.0, "Se": 29.0, "Sn": 11.0, "Te": 28.0}, "how_its_cells_were_made": "A learned potential (a NEP) cooled 6 melts of about 100 atoms (starting temperature 1200 K) at 0.7 to 2.1 K/ps, under 0.3 GPa, and another, PET-MAD, annealed them. VASP, in r²SCAN+rVV10 without spin, then relaxed each glass's atoms and volume at 0 K. The melts were cooled under a load, which was chosen to bring six trial glasses near their measured densities. So fast a quench leaves more disorder than a real glass has, and the composition may really crystallise or unmix.", "cell": "Number 1 of 6. One cell's values scatter about the glass's.", "atoms_in_the_cell": {"Ge": 32, "Se": 29, "Sn": 11, "Te": 28}, "structure": {"method": "A learned potential's quench, last relaxed in r²SCAN+rVV10 by our DFT code.", "cubic_cell_side_angstrom": 14.363, "positions_angstrom": {"Ge": [[9.32, 13.29, 0.45], [4.36, 10.35, 8.98], [4.13, 8.32, 7.35], [11.12, 10.22, 8.85], [13.47, 11.51, 2.12], [2.11, 5.11, 8.21], [7.69, 3.96, 1.56], [1.93, 10.01, 0.75], [14.35, 13.54, 4.9], [6.83, 7.69, 3.49], [1.35, 11.75, 6.92], [11.38, 5.66, 13.97], [1.42, 2.27, 10.6], [6.48, 3.14, 11.3], [11.34, 8.17, 12.1], [3.1, 0.2, 5.94], [11.64, 12.23, 12.35], [3.13, 2.47, 0.35], [6.81, 13.85, 3.29], [8.74, 11.04, 3.0], [8.76, 2.39, 8.5], [1.9, 12.97, 13.03], [6.11, 0.89, 13.71], [4.83, 8.15, 12.21], [3.3, 13.36, 9.49], [5.37, 7.45, 1.51], [13.91, 5.3, 5.29], [11.34, 14.22, 8.46], [6.69, 13.83, 5.91], [2.89, 13.44, 2.27], [13.42, 9.34, 5.35], [12.22, 3.38, 5.77]], "Se": [[11.11, 14.36, 13.66], [6.24, 8.92, 14.23], [10.74, 1.87, 9.83], [12.65, 3.72, 14.24], [3.57, 11.78, 0.17], [10.93, 5.85, 11.6], [8.99, 8.63, 3.17], [1.6, 0.95, 4.25], [1.23, 11.62, 3.17], [12.42, 7.82, 14.22], [13.58, 5.93, 2.97], [2.11, 11.21, 9.46], [9.01, 0.27, 2.42], [7.32, 13.09, 13.51], [3.9, 3.61, 8.89], [9.25, 9.21, 12.53], [7.98, 4.46, 9.82], [2.49, 7.06, 9.59], [10.1, 8.06, 8.77], [5.34, 12.53, 8.56], [9.31, 5.98, 0.86], [1.94, 0.39, 8.05], [10.99, 3.24, 3.74], [10.11, 11.15, 0.97], [5.3, 10.4, 11.24], [12.49, 9.53, 3.12], [3.44, 12.25, 5.61], [6.5, 11.64, 2.37], [2.23, 3.85, 2.18]], "Sn": [[7.79, 6.76, 13.0], [10.17, 13.0, 4.48], [1.34, 6.11, 1.04], [7.85, 9.49, 10.1], [6.28, 4.27, 7.58], [0.37, 6.38, 11.25], [4.41, 5.2, 11.14], [8.47, 7.84, 6.65], [10.03, 5.77, 4.59], [13.57, 3.23, 2.38], [9.05, 0.19, 11.5]], "Te": [[13.01, 9.51, 10.58], [6.66, 1.01, 9.65], [12.54, 7.17, 6.54], [8.32, 2.58, 13.23], [13.33, 13.48, 10.47], [13.18, 1.16, 6.7], [5.48, 9.4, 5.09], [1.55, 9.17, 6.08], [5.4, 1.31, 1.94], [3.11, 8.11, 2.58], [5.53, 5.11, 0.34], [12.12, 11.28, 6.66], [7.59, 10.59, 6.61], [1.23, 0.47, 0.59], [13.74, 11.17, 13.91], [2.16, 5.18, 5.63], [6.24, 7.12, 8.49], [14.24, 4.18, 9.09], [7.05, 5.17, 4.15], [2.24, 8.47, 12.81], [13.55, 1.48, 11.9], [10.43, 4.56, 7.29], [2.0, 4.14, 12.54], [9.04, 0.81, 6.22], [5.17, 1.7, 5.7], [3.81, 0.26, 11.71], [9.25, 12.02, 9.35], [12.53, 13.87, 2.87]]}}, "density": {"method": "The volume that VASP's r²SCAN+rVV10 gave after the learned potential's quench.", "known_error": "It was about 4% under the measured density in 32 chalcogenide glasses and films.", "g_per_cm3": 5.32}, "thermal_conductivity": {"method": "Calculated by the harmonic theory of Allen and Feldman, in r²SCAN+rVV10 without spin, by our plane-wave PAW DFT code. That relaxed the cell's atoms again at its volume, to 0.003 eV/Å, and found its force constants by perturbation theory, at 300 eV and Γ. They were interpolated to 4×4×4 wavevectors. The long-ranged forces of the Born charges are left out in this cell, where the filled and empty levels at that k-point, which may be a defect's, lie within 0.5 eV, and the levels there are smeared by 0.05 eV. A mode's diffusivity sums its couplings to the others by the heat flux, and we gave that sum's delta function a Gaussian's standard deviation of 0.34 meV, which is four spacings of the lower half of the modes. The modes have Bose–Einstein statistics, and the structure is frozen at every temperature. Anharmonicity, the long free paths of sound waves, any electrons' heat and a film's interfaces are left out.", "known_error": "It usually reads low, and it failed its check on changes. For about 35 chalcogenide glasses and films at room temperature, it gave a median of about 0.75 of the measured value, and 0.6 to 1.15 for eight in ten. Most bulk selenides read about 0.7, as did Ge₂Sb₂Te₅, the best-measured film, while one laboratory's films and two Te-rich glasses mostly read high. It followed the changes among bulk Ge–Ga–Se glasses, but among like tellurides it did worse than assuming none. Other temperatures are unchecked, and many such glasses soften or crystallise below 600 K.", "at_300_k_w_per_m_k": 0.167, "along_x_y_and_z_at_300_k_w_per_m_k": [0.15, 0.157, 0.194], "by_temperature_w_per_m_k": {"100 K": 0.155, "150 K": 0.162, "200 K": 0.165, "250 K": 0.166, "300 K": 0.167, "400 K": 0.168, "500 K": 0.168, "600 K": 0.168}}, "notes_on_the_results": {"remarks": ["1 of the 6 melts showed Bragg peaks at first, and ended amorphous only when cooled again, faster."]}, "run_times": ["r²SCAN+rVV10 relaxation, perturbation theory and Allen–Feldman sums in our DFT code (100 atoms): 909 s on 16 vCPUs (AMD EPYC)."]}